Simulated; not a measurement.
{"formula": "KCuUSe3", "space_group": "Cmcm", "property": "lattice thermal conductivity", "of": {"temperature_K": 600}, "method": {"name": "the phonons' Boltzmann equation with three-phonon, four-phonon and isotope scattering but none by spins, and wave-like tunnelling between branches, on forces from r²SCAN+rVV10", "program": "The DFT code, phono3py 4.13 and FourPhonon 1.3, with our own scripts for the force constants", "known_error": "Our test against measurement left out runs that failed such a check."}, "notes": ["The crystal is taken as perfectly ordered, and any mixing of its elements on one kind of site, as in a solid solution, would usually lower the conductivity, and greatly if their masses differ widely.", "The forces are those of the ferromagnetic state that was calculated, at 0 K. Heat that the spins carry is left out, and so is their scattering of phonons. That scattering would lower the lattice's part, above all where the spins are disordered. In our test at 300 K, MnF₂, MnO and MnTe, and NiO and Fe₂O₃ with a U, came out at 0.7 to 1.4 times their measured conductivities, but Cr₂O₃ at 3.4 times.", "An element's sites are numbered in the order in which the structure lists them.", "Wavevectors q are in the reciprocal axes of the conventional cell. After ≡ comes the shortest equivalent one.", "The vibrations are calculated without spin–orbit coupling, which can shift them with such heavy atoms.", "The remaining notes are on the crystal's structure and ground state.", "A partly filled 5f shell has several states in r²SCAN, and a calculation can end in one that is up to 0.1 eV per atom above the lowest, with another gap and another ranking of the magnetic orders.", "The ground state's moments on uranium are the spins alone, without the orbital moments that spin–orbit coupling brings. The real moments on uranium, and their order, may be quite different, or they may vanish.", "r²SCAN puts the filled 5f levels of uranium too high and the empty ones too low, so the real gap may be much wider than r²SCAN's.", "r²SCAN+rVV10 can choose the wrong magnetic order, or give one to a crystal that really has none."], "caution": "Some of these results are doubtful; see the notes after them.", "values": {"conductivity_W_per_m_K": null}, "structure": {"cell": {"a": 4.09, "b": 14.267, "c": 10.7}, "sites": [["K", "4c", 0, 0.2547, 0.25], ["Cu", "4c", 0, 0.534, 0.25], ["U", "4a", 0, 0, 0], ["Se", "4c", 0, 0.9345, 0.25], ["Se", "8f", 0, 0.3694, 0.5645]], "relaxed_in": "r²SCAN+rVV10", "starting_structure": "a calculated one from the Materials Project"}, "ground_state": {"method": "r²SCAN+rVV10", "program": "dft", "energy_above_hull_meV_per_atom": 0, "magnetic_order": "ferromagnetic", "kind_of_order_is_decided_in_this_method": false}, "notes_on_the_results": {"notes": ["The conductivity isn't settled, since the fitted force constants miss the harmonic forces by 5.5%, where the limit is 5%. That is a failure of the fit, which in a magnet or a metal can come of the electrons changing their state as the atoms move.", "In displacements as large as thermal motion's at 600 K the cubic forces are 34.3% of the harmonic ones, and we trust force constants of the lattice at rest only up to 30%. Its phonons' widths are on average 5.9% of their frequencies. The solution itself came to 1.03 W/(m K), as a mean over directions. That and the figures below may be far off, and count as no values. In our tests, crystals that were too anharmonic mostly came out at 0.4 to 0.9 times their measured conductivities, but CuI at 4 times. The force constants were fitted to the forces in 118 randomly displaced supercells, with Born charges found by perturbation theory with PBEsol+U, on the crystal as relaxed in that, with a U of 4 eV on uranium.", "By direction, the solution came to 1.54 W/(m K) along a, 0.37 along b and 1.18 along c.", "The heat capacity is 1.58 MJ/(m³ K). In displacements as large as classical thermal motion's, the cubic forces are 34% of the harmonic ones. The strongest bonds set that figure, which says little of a loosely held atom. Over all the modes, most of which carry little heat, the phonons' widths are on average 5.9% of their frequencies, and would be 3.7% without four-phonon scattering. Four-phonon collisions make 16% of the scattering of those that carry the heat.", "Half of the heat is carried by phonons below 39 cm⁻¹, and nine tenths below 82, in a spectrum that reaches 213. Half is carried by free paths of over 9.7 nm, in modes that hold 1.7% of the heat capacity. Half is carried by phonons that are faster than 1.7 km/s, and half by those that live longer than 5.2 ps. These medians follow whichever modes still carry the heat, so more scattering can raise them. Those figures are of the mean over directions. In the worst one, half of the heat is carried by modes that hold 0.13% of the heat capacity, and the carriers' velocities have a median component that way of 1.3 km/s, and their lifetimes a median of 14 ps. In the best, those are 1.5%, 1.4 km/s and 4.9 ps.", "By frequency, in steps of 20 cm⁻¹ from zero, the shares of the heat are 17, 36, 27, 10, 3, 2 and 3%, with 3% above 140. By branch, counted from the lowest at each wavevector, the first 6 carry 18, 21, 24, 9, 12 and 3%, and the other 30 together 13%.", "These are the 8 modes with the largest shares of the heat on this mesh of 750 wavevectors, each with its number of equivalent wavevectors, its frequency, speed and lifetime, and their joint share: branch 3 at q = (1/15, 0, 0), ×2, 19 cm⁻¹, 3.5 km/s, 33 ps, 3.0%; branch 3 at q = (0, 0, 1/5), ×2, 25 cm⁻¹, 3.8 km/s, 18 ps, 2.2%; branch 3 at q = (0, 1/5, 1/5), ×4, 26 cm⁻¹, 3.5 km/s, 13 ps, 2.2%; branch 2 at q = (1/15, 0, 1/5), ×4, 21 cm⁻¹, 2.4 km/s, 26 ps, 2.0%; branch 3 at q = (1/15, 1/5, 1/5), ×8, 30 cm⁻¹, 3.2 km/s, 8.6 ps, 2.0%; branch 3 at q = (1/15, 0, 1/5), ×4, 29 cm⁻¹, 3.5 km/s, 11 ps, 1.8%; branch 3 at q = (0, 1/5, 0), ×2, 12 cm⁻¹, 2.4 km/s, 48 ps, 1.7%; branch 1 at q = (0, 1/5, 1/5), ×4, 12 cm⁻¹, 1.9 km/s, 28 ps, 1.3%. The modes nearest Γ also stand for the longer waves that the mesh misses, so their shares, and those of the lowest frequencies, depend on the mesh. The four-phonon rates are sampled at random, so the lifetime and share of a mode that is scattered mostly that way can be far off.", "It would be 19% higher without four-phonon scattering, the same with one isotope of each element, and 2% lower by relaxation times, which treat every collision as resisting the flow. Tunnelling between modes gives 12% of it, or 0.12 W/(m K), which is left out of the shares of the heat above. Our own correction for the longest sound waves, which phono3py's mesh samples poorly, gives 9% of the conductivity. In grains of 100 nm, whose walls scatter every phonon, it is 0.88 W/(m K), or 85% as much. That includes 0.13 W/(m K) of tunnelling, which was calculated again with the walls' scattering added to the modes' widths. Of the heat in those grains, tunnelling aside, half is carried below 42 cm⁻¹ and nine tenths below 95, and the lowest three branches carry 58%. With tunnelling, the conductivity within such a grain is 1.34 W/(m K) along a, 0.30 along b and 1.02 along c. Tunnelling isn't calculated again for the mean values without four-phonon scattering and with one isotope of each element, but is held at 0.12 W/(m K).", "By the fitted force constants, the lowest optical mode at Γ is 40 cm⁻¹, with 54% of its kinetic energy on U, 34% on Se (29% on Se2) and 11% on K; and the lowest mode of the waves that double the cell, at the zone-boundary point q = (1, 0, 0) ≡ (0, 1, 0), is 15 cm⁻¹, moving the atoms mostly along c, with 42% of its kinetic energy on U and 41% on Se (31% on Se2 and 10% on Se1). Under 40 cm⁻¹ the fit can be off by tens of cm⁻¹, and can hide a weak instability. A mode can be low because its atoms are heavy, so these shares needn't show which atom is held most loosely.", "At 600 K its phonons are strongly damped. Heat then also shifts their frequencies, which is left out, and can change the value by a third or more.", "Its harmonic spectrum, by frozen waves, isn't settled, since shifts of the atoms by about 0.003 Å changed the energy or the moments by more than harmonic forces allow. So its stability isn't known, and the same may have spoilt the numbers here.", "The remaining notes are on the crystal's structure and ground state.", "The magnetic order is undecided, since the lowest states are too close to rank with confidence."]}, "run_times": {"this_property": ["Drawing of randomly displaced supercells: 1 s on 4 vCPUs (AMD EPYC).", "r²SCAN+rVV10 single point, 122 runs (spin-polarised): from 3.5 min (36 atoms, 45 k-points) to 39 min (60 atoms, 40 k-points) on 16 vCPUs, summing to 27 h.", "PBEsol+U single point, with its SCF unconverged (12 atoms, 48 k-points, spin-polarised): 2.1 min on 4 vCPUs (AMD EPYC).", "PBEsol+U single point (12 atoms, 48 k-points, spin-polarised): 1.8 min on 16 vCPUs (AMD EPYC).", "PBEsol+U single point, 4 runs (12 atoms, spin-polarised): from 16 s (24 k-points, light settings) to 2.0 min (144 k-points) on 4 vCPUs (AMD EPYC), summing to 3.3 min.", "PBEsol+U search for the lowest filling of the orbitals, 2 runs (12 atoms, 10 k-points, spin-polarised, light settings): 18 s to 4.0 min each on 4 vCPUs (AMD EPYC).", "PBEsol+U relaxation (12 atoms, 48 k-points, spin-polarised, 6 steps): 4.1 min on 4 vCPUs (AMD EPYC).", "PBEsol+U single point with band energies (12 atoms, 144 k-points, bands at 53 k-points, spin-polarised): 32 s on 16 vCPUs (AMD EPYC).", "PBEsol+U single point with band energies, 2 runs (12 atoms, 144 k-points, spin-polarised): 68 s (bands at 11 k-points) and 75 s (bands at 15 k-points) on 4 vCPUs (AMD EPYC).", "PBEsol+U DFPT permittivity and Born charges with their ground state (12 atoms, 96 k-points, 720-point k-mesh for the field's response in a reduced basis, spin-polarised): 9.8 min on 32 vCPUs (Intel Xeon).", "phono3py and FourPhonon, phonon Boltzmann transport with three-phonon scattering and randomly sampled four-phonon processes, after a fit of force constants to given forces (12 atoms, 750 three-phonon q-points): 4.4 min on 16 vCPUs (AMD EPYC).", "Together these used 435 vCPU-hours."]}}